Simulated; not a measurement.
{"formula": "Y3Mg2Pd2CuAl", "space_group": "Amm2", "property": "electric field gradients and quadrupole couplings", "method": {"name": "r²SCAN", "program": "our DFT code", "known_error": "In our tests on 74 crystals, 83 quadrupole couplings of various elements lay typically 10% from the measured ones, and within 25% four times in five, though small ones can be far off."}, "notes": ["The gradients are for atoms at rest. Vzz is the tensor's principal value of largest size. A coupling is the size of eQVzz/h, for the isotope's tabulated quadrupole moment Q (Stone, IAEA, INDC(NDS)-0833, 2021). A site's number counts its element's sites in the structure's order.", "The gradient at Pd is what is left of large parts that cancel. In our repeats of gradients over 0.3 × 10²¹ V/m² that passed our other checks, our DFT code's and VASP's sizes differed by over a quarter at 3 of 36 sites of Pd and 12 of 55 of Pt.", "At Y1, Y2, Mg, Pd and Al, a coarser mesh of k-points may change the gradient by up to a quarter, or by 0.04 × 10²¹ V/m² where it is small."], "caution": "Some of these results are doubtful; see the notes after them.", "structure": {"cell": {"a": 3.946, "b": 12.905, "c": 7.378}, "sites": [["Y", "2a", 0, 0, 0], ["Y", "4d", 0, 0.2019, 0.3605], ["Mg", "4e", 0.5, 0.1191, 0.6896], ["Pd", "4e", 0.5, 0.1625, 0.0749], ["Cu", "2a", 0, 0, 0.5496], ["Al", "2b", 0.5, 0, 0.3341]], "relaxed_in": "r²SCAN", "starting_structure": "a calculated one from the Open Quantum Materials Database"}, "values": {"sites": {"Y1": {"Vzz_1e21_V_per_m2": -4.31, "asymmetry": 0.56}, "Y2": {"Vzz_1e21_V_per_m2": 2.78, "asymmetry": 0.53}, "Mg": {"Vzz_1e21_V_per_m2": -0.46, "asymmetry": 0.33, "isotope": "25Mg", "quadrupole_coupling_size_MHz": 2.21, "highest_NQR_line_MHz": 0.649}, "Pd": {"Vzz_1e21_V_per_m2": 11.2, "asymmetry": 0.92, "isotope": "105Pd", "quadrupole_coupling_size_MHz": 179, "highest_NQR_line_MHz": 48.0}, "Cu": {"Vzz_1e21_V_per_m2": 0.81, "asymmetry": 0.16, "Vzz_axis": "along b", "isotope": "63Cu", "quadrupole_coupling_size_MHz": 4.33, "highest_NQR_line_MHz": 2.17}, "Al": {"Vzz_1e21_V_per_m2": -0.5, "asymmetry": 0.74, "isotope": "27Al", "quadrupole_coupling_size_MHz": 1.76, "highest_NQR_line_MHz": 0.487}}}, "ground_state": {"method": "r²SCAN", "program": "our DFT code", "energy_above_hull_meV_per_atom": 5, "magnetic_order": "none"}, "notes_on_the_results": {"notes": ["At Cu, a coarser mesh of k-points changes the gradient by 23%.", "By Löwdin's projections, Cu's d orbitals hold 9.76 electrons, and dxy + dx²−y² − (dxz + dyz)/2 − dz² is −0.01, with z along the axis of Vzz. These counts move charge from anions to cations, so they compare only between sites with like neighbours, and to about 0.03 electron. A positive imbalance makes Vzz more positive, but uneven p orbitals, which aren't counted, often outweigh it.", "Where the asymmetry is near 1, Vzz's sign and axis say little."]}, "run_times": {"this_property": ["Our DFT code, r²SCAN single point with electric field gradients, 2 runs (9 atoms): 16 s (1,040 k-points) and 34 s (2,112 k-points) on 16 vCPUs (AMD EPYC).", "Our DFT code, r²SCAN single point (9 atoms, 480 k-points): 44 s on 4 vCPUs (AMD EPYC).", "Together these used 16 vCPU-minutes."]}}